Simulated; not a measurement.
{"formula": "BaVO3", "space_group": "P1", "property": "surface energy and band edges", "of": {"face": "(1 0 0)", "terminations": ["half a plane of O, with Ba2VO at 0.84 Å beneath it as cut", "half a plane of O, with Ba at 0.72 Å beneath it as cut"]}, "method": {"name": "r²SCAN+U (U = 1 eV on V) on a slab", "program": "dft"}, "notes": ["The cut leaves half of one plane on each side, and a face that ends in a whole plane can have very different values.", "The cut breaks 27.2 Ba–O (2.77 to 2.96 Å) and 6.0 V–O (1.98 to 2.19 Å) bonds per nm², for the two new faces together.", "The slab's two sides differ, so its energy and stress are their means, and any pair of numbers is in the order of the terminations.", "With a U, the d or f electrons at a face may have several states, and no other was sought.", "The slab is bare and stoichiometric. A learned potential (PET-OMat) chose its cut.", "The remaining notes are on the crystal's structure and ground state.", "In our tests on oxides, the gap in r²SCAN with a U missed measured ones by 0.5 eV on average, and was about as often too wide as too narrow.", "r²SCAN+U can choose the wrong magnetic order, or give one to a crystal that really has none.", "With a U, an order of the d orbitals can distort a crystal far more than it really does."], "caution": "Some of these results are doubtful; see the notes after them.", "structure": {"cell": {"a": 5.679, "b": 5.693, "c": 11.625, "alpha": 89.04, "beta": 89.88, "gamma": 60.17}, "sites": [["Ba", "1a", 0, 0, 0], ["Ba", "1a", 0.017, 0.9944, 0.3892], ["Ba", "1a", 0.3292, 0.3336, 0.7924], ["Ba", "1a", 0.6634, 0.6662, 0.5864], ["Ba", "1a", 0.6816, 0.6683, 0.1974], ["V", "1a", 0.0009, 0.9956, 0.7034], ["V", "1a", 0.3218, 0.3363, 0.5157], ["V", "1a", 0.3272, 0.332, 0.0689], ["V", "1a", 0.3725, 0.3291, 0.292], ["V", "1a", 0.6631, 0.6657, 0.8875], ["O", "1a", 0.0514, 0.4766, 0.3988], ["O", "1a", 0.1542, 0.1665, 0.5981], ["O", "1a", 0.1637, 0.6668, 0.596], ["O", "1a", 0.1881, 0.6303, 0.1944], ["O", "1a", 0.1985, 0.186, 0.1873], ["O", "1a", 0.3272, 0.8357, 0.7931], ["O", "1a", 0.4858, 0.0326, 0.39], ["O", "1a", 0.4935, 0.4914, 0.9963], ["O", "1a", 0.4949, 0.4861, 0.3892], ["O", "1a", 0.4972, 0.9987, 0.9884], ["O", "1a", 0.6475, 0.1753, 0.5876], ["O", "1a", 0.6521, 0.1781, 0.1955], ["O", "1a", 0.8286, 0.334, 0.792], ["O", "1a", 0.8334, 0.8476, 0.7839], ["O", "1a", 0.9962, 0.5007, 0.9869]], "relaxed_in": "r²SCAN+U (U = 1 eV on V)", "starting_structure": "a calculated one from the Materials Project", "slab": {"atoms": 250, "thickness_A": 24.6, "surface_cell": {"a": 11.39, "b": 12.86, "gamma": 115.3}}}, "values": {"mean_surface_energy_J_per_m2": null, "ionisation_energy_eV": null, "electron_affinity_eV": null}, "ground_state": {"method": "r²SCAN+U", "program": "dft", "energy_above_hull_meV_per_atom": 63, "magnetic_order": "antiferromagnetic"}, "notes_on_the_results": {"notes": ["As cut, the slab has an electric field inside, from a polar cut or from charge that passes between its sides, and it wasn't relaxed. Another termination of this face needn't have one. Such a field tilts a slab's levels, and makes its energy depend on its thickness. So its figures are unreliable, and none is given as a value.", "The remaining notes are on the crystal's structure and ground state.", "The crystal's relaxation began in space group P-3m1 with 25 atoms in the primitive cell, and didn't keep that symmetry.", "The lowest calculated mixture of competing phases rests on the fitted energy of V, with which that metal's compounds are usually off by 0.1 eV for each of its atoms, and seldom by over 0.3. Alloys and other metal-rich compounds of V are left out in r²SCAN+U, and one of them might lower the mixture."], "on_the_method": {"known_error": "None applies, since it gives no value."}}, "run_times": {"this_property": ["The learned potential PET-OMat, first guess at the structure, which DFT may not use (50 atoms): 12 s on 4 vCPUs (Intel Xeon).", "The learned potential PET-OMat, screening and relaxations of candidate slabs, 7 runs: from 8 s (at most 96 atoms) to 34 min (at most 200 atoms, 14 faces) on 16 vCPUs (AMD EPYC), summing to 51 min.", "r²SCAN+U single point, unfinished (250 atoms, 9 k-points, spin-polarised, cell with vacuum): 37 min on 32 vCPUs (AMD EPYC).", "r²SCAN+U single point, out of memory (250 atoms, 10 k-points, spin-polarised, cell with vacuum): 19 s on 32 vCPUs (AMD EPYC).", "r²SCAN+U single point, 4 runs (spin-polarised): from 5.2 min (50 atoms, 360 k-points) to 22 min (250 atoms, 9 k-points, cell with vacuum) on 32 vCPUs (AMD EPYC), summing to 54 min.", "r²SCAN+U single point, 4 runs (spin-polarised): from 75 s (50 atoms, 63 k-points) to 8.6 min (100 atoms, 15 k-points, cell with vacuum) on 16 vCPUs (AMD EPYC), summing to 13 min.", "r²SCAN+U relaxation in a fixed cell, 2 runs (50 atoms, spin-polarised): 3.8 min (45 k-points, 7 steps) and 4.2 min (12 k-points, cell with vacuum, 10 steps) on 16 vCPUs (AMD EPYC).", "r²SCAN+U single point with band energies, 2 runs (50 atoms, bands at 1 k-point, spin-polarised): 26 s (16 k-points) and 67 s (45 k-points) on 16 vCPUs (AMD EPYC).", "HSE06 single point with band energies (50 atoms, 16 k-points, bands at 3 k-points, spin-polarised): 2.9 min on 32 vCPUs (AMD EPYC).", "Together these used 70 vCPU-hours.", "These runs were for 5 cuts of its faces together."]}}